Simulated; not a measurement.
{"formula": "Gd4Zr3O12", "space_group": "P1", "property": "dielectric response", "method": {"name": "r²SCAN finite displacements for the vibrations and the Born charges, by forces and Berry phases, and HSE06 perturbation theory for the electronic permittivity, at 0 K, in its magnetic order", "program": "dft", "known_error": "In our tests of this method on magnetic insulators in which HSE06 gave a value, most of them with a U, the electronic permittivity was typically 5% from the measured one (12 crystals, whose mean errors reached 10%), and the static one typically 7% (15, many measured at room temperature, whose mean errors reached 21%)."}, "notes": ["Perturbation theory here doesn't take r²SCAN with spin, so the electronic permittivity is HSE06's, on the same structure.", "The indices and the reflectance, at normal incidence, hold well below the gap and above the vibrations, and the polarisability is by Clausius and Mossotti's relation. A single permittivity is a mean over directions, and the single index and the reflectance follow from the mean electronic permittivity. The principal indices are listed lowest first, and the birefringence is their spread.", "Tensors have x along a and y in the plane of a and b, and a Born tensor is that of the atom at its site's listed position, with a row for each direction of the field. An element's sites are numbered in the structure's order.", "The listed frequencies are harmonic, at Γ and transverse, with each degenerate set given once. Stability away from Γ wasn't calculated.", "The static permittivity is for a cell that keeps its shape, so it leaves out any part from a piezoelectric strain.", "The remaining notes are on the crystal's structure and ground state.", "The gap in r²SCAN is typically 20 to 30% too narrow, by our tests.", "r²SCAN can choose the wrong magnetic order, or give one to a crystal that really has none."], "caution": "The crystal's structure or ground state is in some doubt; see the notes after the results.", "structure": {"cell": {"a": 6.436, "b": 6.451, "c": 6.45, "alpha": 98.64, "beta": 99.85, "gamma": 99.16}, "sites": [["Gd", "1a", 0, 0, 0], ["Gd", "1a", 0.0926, 0.558, 0.254], ["Gd", "1a", 0.5329, 0.3015, 0.1723], ["Gd", "1a", 0.6974, 0.8347, 0.4734], ["Zr", "1a", 0.2514, 0.0898, 0.5564], ["Zr", "1a", 0.3866, 0.6921, 0.8578], ["Zr", "1a", 0.7775, 0.3944, 0.7242], ["O", "1a", 0.0728, 0.6033, 0.895], ["O", "1a", 0.2147, 0.2568, 0.302], ["O", "1a", 0.322, 0.7774, 0.5518], ["O", "1a", 0.3385, 0.0048, 0.9349], ["O", "1a", 0.4441, 0.3763, 0.7714], ["O", "1a", 0.4631, 0.6404, 0.1716], ["O", "1a", 0.5698, 0.1387, 0.4783], ["O", "1a", 0.7074, 0.7452, 0.8079], ["O", "1a", 0.8141, 0.5067, 0.4468], ["O", "1a", 0.8194, 0.2851, 0.0212], ["O", "1a", 0.9794, 0.1396, 0.6794], ["O", "1a", 0.988, 0.8807, 0.3076]], "relaxed_in": "r²SCAN", "starting_structure": "a guess, made by putting other elements into another crystal's structure, and relaxing or resizing it with learned potentials"}, "values": {"static_permittivity": 21.9, "electronic_permittivity": 4.12, "ionic_permittivity": 17.8, "refractive_index": 2.03, "principal_refractive_indices": [2.007, 2.037, 2.045], "birefringence": 0.039, "reflectance_below_the_gap": 0.115, "electronic_polarisability_Å3_per_formula_unit": 31.2, "static_permittivity_tensor": [[21.7, -2.0, 0.1], [-2.0, 22.6, -1.7], [0.1, -1.7, 21.5]], "electronic_permittivity_tensor": [[4.14, -0.02, -0.04], [-0.02, 4.11, -0.07], [-0.04, -0.07, 4.1]], "born_charges_e": [{"site": "Gd1", "mean": 3.9, "tensor": [[3.62, 0.03, 0.17], [-0.18, 3.87, -0.06], [0.22, -0.16, 4.21]]}, {"site": "Gd2", "mean": 3.98, "tensor": [[3.82, -0.12, -0.21], [-0.16, 4.23, 0.29], [-0.14, 0.29, 3.9]]}, {"site": "Gd3", "mean": 3.92, "tensor": [[3.91, 0.33, -0.22], [0.47, 3.66, 0.07], [-0.2, -0.01, 4.21]]}, {"site": "Gd4", "mean": 3.91, "tensor": [[4.08, -0.02, -0.14], [-0.25, 4.05, 0.21], [-0.08, 0.26, 3.61]]}, {"site": "Zr1", "mean": 5.15, "tensor": [[5.46, 0.39, -0.04], [0.38, 5.1, -0.12], [0.15, -0.28, 4.89]]}, {"site": "Zr2", "mean": 5.48, "tensor": [[5.83, -0.7, -0.47], [-0.38, 5.55, -0.94], [-0.68, -0.52, 5.07]]}, {"site": "Zr3", "mean": 5.23, "tensor": [[5.12, 0.03, 0.49], [0.07, 5.09, -0.19], [0.29, -0.26, 5.47]]}, {"site": "O1", "mean": -2.64, "tensor": [[-3.44, -0.78, -0.18], [-0.85, -2.16, -0.11], [-0.25, -0.13, -2.33]]}, {"site": "O2", "mean": -2.64, "tensor": [[-2.24, 0.16, -0.14], [0.18, -2.99, 0.67], [-0.04, 0.7, -2.68]]}, {"site": "O3", "mean": -2.61, "tensor": [[-2.05, 0.32, -0.26], [0.3, -2.87, 0.27], [-0.25, 0.34, -2.91]]}, {"site": "O4", "mean": -2.61, "tensor": [[-2.42, 0.23, 0.06], [0.3, -3.14, -0.41], [0.12, -0.56, -2.27]]}, {"site": "O5", "mean": -2.61, "tensor": [[-2.71, 0.06, 0.04], [0.07, -3.01, -0.66], [0.06, -0.73, -2.12]]}, {"site": "O6", "mean": -2.61, "tensor": [[-2.08, 0.13, -0.38], [0.1, -2.43, 0.27], [-0.32, 0.27, -3.33]]}, {"site": "O7", "mean": -2.63, "tensor": [[-2.84, -0.13, -0.21], [0.09, -2.77, -0.12], [-0.06, 0, -2.26]]}, {"site": "O8", "mean": -2.61, "tensor": [[-3.15, -0.25, 0.09], [-0.35, -2.44, 0.01], [0.03, -0.09, -2.24]]}, {"site": "O9", "mean": -2.65, "tensor": [[-2.25, -0.15, 0.34], [-0.23, -2.54, 0.51], [0.36, 0.52, -3.17]]}, {"site": "O10", "mean": -2.7, "tensor": [[-2.76, 0.22, 0.31], [0.22, -2.37, 0.36], [0.14, 0.27, -2.96]]}, {"site": "O11", "mean": -2.64, "tensor": [[-3.46, 0.46, 0.51], [0.45, -2.21, 0.02], [0.5, -0.05, -2.24]]}, {"site": "O12", "mean": -2.64, "tensor": [[-2.45, -0.17, 0.22], [-0.23, -2.62, -0.06], [0.13, 0.15, -2.85]]}], "infrared_active_frequencies_cm-1": [90, 98, 107, 117, 121, 124, 131, 147, 155, 160, 164, 179, 182, 189, 192, 214, 218, 232, 255, 259, 273, 285, 288, 298, 315, 318, 322, 330, 334, 343, 348, 359, 367, 372, 380, 392, 396, 404, 407, 437, 460, 468, 480, 493, 508, 516, 538, 544, 559, 574, 584, 637, 654, 701], "permittivity_that_each_adds": [0.46, 0.07, 0.54, 0.96, 0.03, 0.51, 0.16, 0.76, 0.42, 0.09, 0.02, 0.25, 0.15, 1.43, 0.36, 0.21, 0.45, 0.34, 2.71, 0.12, 0.34, 0.12, 0.34, 0.62, 0.81, 0.14, 0.24, 0.44, 0.22, 0.91, 1.58, 0.14, 0.46, 0.58, 0.17, 0.21, 0.08, 0.02, 0.06, 0.08, 0.03, 0.01, 0.01, 0.01, 0.01, 0.02, 0.0, 0.0, 0.04, 0.03, 0.03, 0.02, 0.01, 0.0], "other_optical_frequencies_cm-1": [], "highest_polar_longitudinal_frequency_cm-1": 708}, "ground_state": {"method": "r²SCAN", "program": "dft", "energy_above_hull_meV_per_atom": 10, "magnetic_order": "ferrimagnetic"}, "notes_on_the_results": {"notes": ["Of the 17.8 that the ions add to the mean permittivity, 2.71 comes from the vibration at 255 cm⁻¹ (kinetic energy 70% O and 23% Zr), 1.58 from that at 348 cm⁻¹ (77% O and 22% Zr) and 1.43 from that at 189 cm⁻¹ (49% O, 33% Zr and 18% Gd). The lowest vibration that adds 0.1 or more is at 90 cm⁻¹ (53% Gd, 31% Zr and 16% O), and adds 0.46. The polar vibrations' mean frequency, weighted by what each adds and taken over inverse squares, is 193 cm⁻¹.", "The lowest optical vibration's kinetic energy is 53% Gd, 31% Zr and 16% O, and the highest one's 99% O.", "For comparison, the crystal was relaxed again and calculated wholly in PBEsol. Its volume there is 2.0% smaller. That gives a mean electronic permittivity of 4.93 and a static one of 22.5, with the lowest vibration at 93 cm⁻¹. That relaxation, and any run in PBEsol with phonons or Berry phases, count in this record's times, but not in its values.", "The remaining notes are on the crystal's structure and ground state.", "The crystal lies 10 meV per atom above another structure of this formula, one built by analogy with a form of Y₄Zr₃O₁₂, in space group P-1.", "Its opposed Gd moments are equal, as in an antiferromagnet, and it counts as ferrimagnetic only because no symmetry relates their sites."]}, "run_times": {"this_property": ["r²SCAN finite-difference Γ-point phonons with their ground state (19 atoms, 48 k-points, spin-polarised): 42 min on 16 vCPUs (AMD EPYC).", "r²SCAN single point with Berry-phase polarisation, 115 runs (19 atoms, 4×4×4 k-mesh, spin-polarised): 77 s to 4.2 min each on 16 vCPUs, summing to 3.2 h.", "HSE06 single point (19 atoms, 18 k-points, spin-polarised): 88 s on 16 vCPUs (AMD EPYC).", "HSE06 DFPT permittivity and Born charges with their ground state (19 atoms, 18 k-points, spin-polarised): 11 min on 32 vCPUs (AMD EPYC).", "PBEsol single point (19 atoms, 48 k-points, spin-polarised): 43 s on 4 vCPUs (AMD EPYC).", "PBEsol single point (19 atoms, 168 k-points, spin-polarised): 73 s on 16 vCPUs (Intel Xeon).", "PBEsol relaxation (19 atoms, 48 k-points, spin-polarised, 6 steps): 29 s on 16 vCPUs (AMD EPYC).", "PBEsol single point with band energies, 3 runs (19 atoms, 168 k-points, spin-polarised): from 48 s (bands at 82 k-points) to 91 s (bands at 157 k-points) on 16 vCPUs (AMD EPYC), summing to 3.3 min.", "PBEsol DFPT Γ-point phonons, permittivity and Born charges with their ground state (19 atoms, 48 k-points, 4×4×4 k-mesh for the field's response in a reduced basis, spin-polarised): 24 min on 16 vCPUs (AMD EPYC).", "Together these used 76 vCPU-hours."]}}